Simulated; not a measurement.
{"formula": "Ca4Al6WO16", "space_group": "I-43m", "property": "the elastic constants, and the bulk, shear and Young's moduli", "method": {"name": "small strains, starting from the crystal as relaxed in BLYP", "program": "our DFT code", "run_in": "BLYP", "as_run": ["Our DFT code strained the relaxed crystal, in BLYP."], "in_general": "The cell is strained slightly along each independent direction, its atoms are relaxed, and the elastic constants are read from the stresses, in the ground state's own method and magnetic order. The moduli are Hill's means for a dense polycrystal at 0 K. They say how a perfect crystal gives at first, and nothing of when it yields or breaks. Our DFT code, VASP or ABINIT gives the forces and stresses, and our own scripts fit the constants to them. Outside our DFT code they also relax the atoms, and they correct VASP's stress for its cutoff."}, "notes": ["Our DFT code strained the relaxed crystal, in BLYP."], "values": {"bulk_modulus_in_GPa": 80, "shear_modulus_in_GPa": 36, "Young's_modulus_in_GPa": 93}, "structure": {"cell": {"a": 9.504}, "sites": [["Ca", "8c", 0.2472, 0.2472, 0.2472], ["Al", "12d", 0.25, 0.5, 0], ["W", "2a", 0, 0, 0], ["O", "8c", 0.109, 0.109, 0.109], ["O", "24g", 0.1531, 0.1531, 0.5437]], "relaxed_in": "BLYP", "starting_structure": "a calculated one from the Materials Project"}, "notes_on_the_results": {"notes": ["Elastic constants in GPa (atoms relaxed under strains of about 1%): C₁₁ = 107, C₁₂ = 66.7, C₄₄ = 52.5.", "A polycrystal, by Hill's mean: bulk modulus 80.1 GPa, shear modulus 35.7 GPa, Young's modulus 93.2 GPa, Poisson's ratio 0.31."]}, "run_times": {"this_calculation": ["Our DFT code, BLYP relaxation in a fixed cell for the elastic constants, 2 runs (27 atoms, 4×4×4 k-mesh, 5 steps): 21 to 41 s each on 16 vCPUs.", "Our DFT code, BLYP relaxation in a fixed cell for the elastic constants (27 atoms, 4×4×4 k-mesh, 2 steps): 15 s on 4 vCPUs (AMD EPYC).", "Together these used 18 vCPU-minutes."]}}